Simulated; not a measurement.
{"formula": "SrAg2GeSe4", "space_group": "I222", "property": "Bader charges", "method": {"name": "r²SCAN+rVV10, with Bader's analysis of the density", "program": "our DFT code", "known_error": "In our tests on over 100 crystals, our DFT code's and VASP's mean charges of an element differed by 0.01 e in the median, and by about 0.3 e at most, in perchlorates, where our DFT code's match a calculation with all the electrons."}, "notes": ["A Bader charge is not an oxidation state: in a salt it's usually smaller, and in an alloy it also counts how the atoms share the space.", "Our own script averages the atoms' charges, and gives any maximum of the density on a bond between two like atoms of a non-metal or metalloid to those atoms.", "The remaining notes are on the crystal's structure and ground state.", "r²SCAN+rVV10 puts Cu's and Ag's filled d levels too high, so such a compound's gap is typically 0.6 to 1.1 eV too narrow, and can close."], "structure": {"cell": {"a": 7.098, "b": 7.181, "c": 7.883}, "sites": [["Ag", "4i", 0, 0, 0.3111], ["Sr", "2b", 0.5, 0, 0], ["Ge", "2d", 0, 0.5, 0], ["Se", "8k", 0.1927, 0.3061, 0.1685]], "relaxed_in": "r²SCAN+rVV10", "starting_structure": "a calculated one, made by putting other elements into a structure from the Materials Project or the Crystallography Open Database and relaxing it with the learned potential PET-OMat"}, "values": {"mean_charges_e": {"Ag": 0.29, "Sr": 1.56, "Ge": 1.03, "Se": -0.8}, "mean_basin_volumes_Å3": {"Ag": 21.6, "Sr": 20.2, "Ge": 14.8, "Se": 30.7}}, "ground_state": {"method": "r²SCAN+rVV10", "program": "our DFT code", "energy_above_hull_meV_per_atom": 0, "magnetic_order": "none"}, "run_times": {"this_property": ["Our DFT code, r²SCAN+rVV10 single point with Bader charges (8 atoms, 192 k-points): 26 s on 4 vCPUs (AMD EPYC)."]}}